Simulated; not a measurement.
{"formula": "CsTiBr3", "space_group": "C2/m", "property": "effective masses", "method": {"name": "r²SCAN+U+rVV10 without spin–orbit coupling or phonons, as the bare bands' conductivity masses, averaged over each edge's carriers at 300 K", "program": "The DFT code and BoltzTraP2 26.3.1"}, "notes": ["A carrier's mass is the harmonic mean over directions.", "The distance to the next band is the least at one k-point, among the states within 0.1 eV of the edge.", "The masses are averaged over magnetic domains.", "The moments are held in their order, which a real crystal may have lost at 300 K. Another order, even of nearly the same energy, can halve or double a heavy mass.", "Values are capped at 50 mₑ. A heavier mass is only rough, and the interpolation's noise can make it far too light.", "These masses can depend strongly on the U, and with the same U two codes differed by a quarter in one of our tests. Real carriers in such a crystal may hop as small polarons, which are left out.", "The remaining notes are on the crystal's structure and ground state.", "The crystal's structure is within 0.1 Å of space group P6_3/mmc.", "In our tests on five chlorides and bromides, the gap in r²SCAN with a U was up to 1.5 eV too narrow.", "r²SCAN+U+rVV10 can choose the wrong magnetic order, or give one to a crystal that really has none.", "With a U, an order of the d orbitals can distort a crystal far more than it really does."], "caution": "Some of these results are doubtful; see the notes after them.", "values": {"electron_mass_mₑ": 23, "electron_masses_by_direction_mₑ": {"at 2° from c": 13, "at 2° from the normal to the bc plane": 29, "along b": "over 50"}, "electron_density_of_states_mass_mₑ": 14, "effective_density_of_conduction_states_at_300_K_per_cm3": 1.3e+21, "distance_to_the_next_conduction_band_of_its_spin_eV": 0.0, "hole_mass_mₑ": 14, "hole_masses_by_direction_mₑ": {"along a": 6.3, "along b": 19, "along c": "over 50"}, "hole_density_of_states_mass_mₑ": 10, "effective_density_of_valence_states_at_300_K_per_cm3": 8e+20, "distance_to_the_next_valence_band_of_its_spin_eV": 0.01}, "structure": {"cell": {"a": 13.143, "b": 7.563, "c": 6.491, "beta": 90.43}, "sites": [["Cs", "4i", 0.3331, 0, 0.2499], ["Ti", "2a", 0, 0, 0], ["Ti", "2c", 0, 0, 0.5], ["Br", "4i", 0.165, 0, 0.7528], ["Br", "8j", 0.0818, 0.2482, 0.2539]], "relaxed_in": "r²SCAN+U+rVV10 (U = 1.4 eV on Ti)", "starting_structure": "a measured one from the Crystallography Open Database"}, "ground_state": {"method": "r²SCAN+U+rVV10", "program": "dft", "energy_above_hull_meV_per_atom": 0, "magnetic_order": "antiferromagnetic", "kind_of_order_is_decided_in_this_method": false}, "notes_on_the_results": {"notes": ["Electrons: 13.2 mₑ at 2° from c, 29.2 at 2° from the normal to the bc plane and 52 along b, with a harmonic mean of 23.2. Their density-of-states mass, with all bands and valleys, is 14.1 mₑ. At the edge's own wavevector, the next band of its spin lies 0.16 eV higher. Among the states within 0.1 eV of the edge, that vertical distance falls to zero.", "Holes: 6.29 mₑ along a, 18.7 along b and 150 along c, with a harmonic mean of 13.7. Their density-of-states mass, with all bands and valleys, is 10.0 mₑ. At the edge's own wavevector, the next band of its spin lies 0.08 eV lower. Among the states within 0.1 eV of the edge, that vertical distance falls to about 0.01 eV.", "The magnetic cell is twice as large as the crystal's primitive cell. That folds the bands, so the next band can be the same one, brought from another wavevector.", "The remaining notes are on the crystal's structure and ground state.", "The crystal's relaxation began in space group P6_3/mmc with 10 atoms in the primitive cell, and didn't keep that symmetry.", "The magnetic order is undecided, since the lowest states are too close to rank with confidence.", "The gap depends on the order: in r²SCAN+U+rVV10 and on the same k-points, another state, with a net moment of 2.0 μB per formula unit, has a gap that is 0.12 eV narrower."], "on_the_method": {"known_error": "We have no test on magnets or on bands as narrow as its electrons' and holes', whose masses depend strongly on the functional and the U, and whose real carriers often hop as small polarons."}}, "run_times": {"this_property": ["r²SCAN+U+rVV10 single point with band energies, 7 runs (20 atoms, 72 k-points, spin-polarised): from 21 s (bands at 1 k-point) to 2.0 min (bands at 320 k-points) on 16 vCPUs (AMD EPYC), summing to 9.3 min.", "BoltzTraP2, band interpolation and Boltzmann transport (20 atoms, 14 bands, 705 irreducible k-points): 23 s on 4 vCPUs (Intel Xeon).", "Together these used 2.5 vCPU-hours."]}}